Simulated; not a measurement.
{"property": "capture of carriers at a defect's level", "host": "tetragonal SrTiO₃", "formula": "SrTiO3", "space_group": "I4/mcm", "defect": "Al on a site of Ti", "symbol": "Al_Ti", "level": "(+1/0)", "series": ["Capture at the levels of Al_Ti in tetragonal SrTiO₃", "Capture at the (+1/0) level of Al_Ti in tetragonal SrTiO₃, alone and with a neighbouring defect", "Capture at the (+1/0) level of defects on a site of Ti in tetragonal SrTiO₃", "Capture at the (+1/0) level of Al on a cation's site, in several hosts"], "method": "Every value is calculated by DFT, and not measured, in our plane-wave PAW DFT code. Each is under its method's name: the screened hybrid HSE06; DD-r²SCAN, which is r²SCAN with a share of 1/ε∞ = 0.177 of unscreened exact exchange; the middle-range hybrid HISS; or plain r²SCAN, whose gap is too narrow. The cell has 130 sites, on r²SCAN's lattice, with one mean-value k-point and smooth cutoffs centred on 510 eV (HSE06 and HISS) and 540 eV (DD-r²SCAN and r²SCAN). Each charge's start came from a search of many sites, shapes and spins in r²SCAN and HSE06, on an earlier build. HSE06 relaxed those starts. To find two states that a downhill path joins, one charge's structure is then given the other charge and relaxed. Each method relaxed both states at those spins, and followed each along the line through the minima, with closed shells kept unpolarised. Lower electronic states were searched for at both minima's structures, and not at the other points. The points take a looser SCF tolerance than the default, which moved a test's energy by under 0.2 meV. Where the carrier leaves its orbital on the defect, the difference of the two curves is extended as a straight line. Levels have Kumagai and Oba's correction (Phys. Rev. B 89, 195205), and count from that method's own band edges. The ions beyond the cell are added, as a second vibration that a point charge displaces, to the relaxation energies, Huang–Rhys factors, light, barriers and cross-sections. Cross-sections follow Alkauskas, Yan and Van de Walle (Phys. Rev. B 90, 075202), on each method's anharmonic curves. All take HSE06's electron–phonon coupling with the bands within 26 meV of the edge, uncorrected for the cell's charge, and a point charge's Sommerfeld factor at HSE06's harmonic mean mass. That analysis is by our own code. There is no spin–orbit coupling, dispersion term, vibrational entropy or narrowing of the gap by vibrations.", "lab_check": {"result": "This kind missed most of the marks that were set before it was compared with measurements. Only its levels passed. The figures are HSE06's, mostly for Si, Ge and GaN, and no gate oxide or silicon nitride was checked.", "levels": "Passed in HSE06 and DD-r²SCAN, and missed in the other two. 55 of 57 were found, and missed by 0.13 eV on average (10% of the gap), and by up to 0.67. DD-r²SCAN's missed by 0.13, HISS's by 0.18 and r²SCAN's by 0.28. Differences within a host missed by 0.14 eV, which is 90% of their mean size, though those over 0.2 eV had the right sign in 93% of pairs. The only three in oxides (Ga₂O₃ and ZnO) were all about 0.4 eV too shallow (34 to 71% of their depth). HSE06's gaps of GaN and AlN are 8% too narrow, and the other hybrids' 5 to 16% too wide. Oxides' gaps may be further off.", "relaxation_energies": "Missed. 20 were too large by 0.17 eV on average (53% of the measured mean), as an offset and not a factor, and the other hybrids' were larger still. In GaN about 0.07 eV of that comes from how the measured ones are defined. Changes within a host were good to 28%, and those over 0.1 eV had the right sign in 96% of pairs. Ten phonon energies were 37% too low, largely as they leave out the ions beyond the cell.", "light": "Missed. All 16 energies were too low, by 0.45 eV on average (17%; DD-r²SCAN's missed by 12% and HISS's by 11%) and by up to 1.3 in ZnO, though changes over 0.2 eV within a host all had the right sign. Ten widths in GaN were within 11% on average, but their order was unreliable.", "cross_sections": "Missed badly. 30 of 44 got a value. The 16 that release under three times their relaxation energy were off by a median factor of 10, and by up to 10⁵. The other 14 were off by a median factor of about 6,000, and by up to 10¹⁰ or more, nearly all too low, as were all 7 at attractive centres.", "barriers": "Missed. The cross-sections' own had a value for only 11, which missed by 0.02 eV on average, or as much as their size. Of the 16 classical barriers on the curves, 8 were under 0.1 eV, and the rest were 0.12 to 2.3 eV. So a high barrier or a small cross-section here doesn't show that the real capture is slow."}, "known_error": "A random sample, of 69 levels of 25 defects, was repeated in HSE06 in a cell about twice as large, at one k-point. In gaps over 2 eV the levels moved by 0.3% of the gap on average, the relaxation energies by 1.5% of their mean and the barriers by 5% of theirs. In narrower gaps those were 1.3%, 7% and 27%, the last mostly in a few cases. Cross-sections typically moved under twofold, but at worst by over 10⁵ (in Ge). By the later, fuller set of those repeats, about one in nine distances between the minima, and one in seven Huang–Rhys factors, moved by 10% or more. Searching 26 crossings in all coordinates changed their barriers by about 20% of their mean, and lowered 5 by over 0.1 eV. In a small cell, VASP's HSE06 repeated 172 sums of the two relaxation energies to 0.3% of their mean in the wider gaps, and to 0.5% in the narrower. In one more it ended in another electronic state, and was 55% higher. A barrier that rests on an extended curve is rough. Searching 61 defects again, with three times the random moves, found a lower state at 7 of their 183 stable charges (4%).", "definitions": "Q is the mass-weighted distance along the straight line from the higher charge's minimum (x = 0) to the lower's (x = 1). A charge's relaxation energy is its energy at the other's structure above its own minimum. Its phonon energy is from the cell's curvature along Q about that minimum, and its Huang–Rhys factor counts the phonons in its relaxation. A barrier on the curves is the least classical energy at which the two states meet, with the carrier at its band's edge. Tunnelling or a crossing off the line can make a real activation energy far lower, and a repulsive centre's field adds to it. Marcus's is (released − λ)²/4λ, for the mean relaxation energy λ, where the two are within twofold. A capture is inverted if it releases more than the final charge's relaxation energy. Light's energies are vertical ones, between the level and that band's edge. They're given where they lie in the gap and both charges keep the carrier on the defect, and don't show that it glows. A width is at half height, for a Gaussian. It takes one vibration along the line for all those in the cell, and so is narrower than they would give wherever soft and stiff ones both take part. A cross-section is for direct capture by many phonons alone, into one final structure, and is the coefficient over √(3kT/m), with the density-of-states mass. It leaves out capture through excited or hydrogen-like states, other vibrations, Auger capture and light, so a real one can be far larger. The carrier is taken to be in its band, though many oxides trap holes by themselves. A host's atom between the sites, with an empty site beside it, has sometimes just swung aside by about 1 Å, with its bonds whole. A small v is a vacancy.", "notes_with_values_in_HSE06_unless_they_name_another_method": ["This host has a very soft polar vibration, so its values depend more than most on the cell and the lattice.", "Some of these results are doubtful; see the notes after them."], "band_gap_eV": {"HSE06": 3.35, "DD-r²SCAN": 3.75, "HISS": 4.06, "r²SCAN": 2.3}, "level_above_valence_band_eV": {"HSE06": 0.35, "DD-r²SCAN": 0.58, "HISS": 0.78}, "distance_between_the_minima_u½Å": {"HSE06": 3.1, "DD-r²SCAN": 2.27, "HISS": 2.76}, "longest_move_of_an_atom_Å": {"HSE06": 0.21, "DD-r²SCAN": 0.16, "HISS": 0.18}, "part_of_each_relaxation_energy_from_ions_beyond_the_cell_eV": 0.31, "states": [{"charge": 1, "net_spin_μB": 2, "structure_in_HSE06": "One Al lies on a 6-fold site of Ti, with 6 O at 1.85 to 1.94 Å.", "relaxation_is_a_rough_one_from_an_extended_curve_in": "HSE06, DD-r²SCAN and HISS", "relaxation_energy_eV": {"HSE06": 1.04, "DD-r²SCAN": 1.06, "HISS": 1.32}, "phonon_energy_meV": {"HSE06": 27, "DD-r²SCAN": 39, "HISS": 37}, "Huang_Rhys_factor": {"HSE06": 30.0, "DD-r²SCAN": 23.0, "HISS": 31.0}}, {"charge": 0, "net_spin_μB": 1, "structure_in_HSE06": "One Al lies on a 6-fold site of Ti, with 6 O at 1.88 to 1.99 Å.", "relaxation_energy_eV": {"HSE06": 1.31, "DD-r²SCAN": 1.21, "HISS": 1.44}, "phonon_energy_meV": {"HSE06": 32, "DD-r²SCAN": 42, "HISS": 38}, "Huang_Rhys_factor": {"HSE06": 35.0, "DD-r²SCAN": 25.0, "HISS": 33.0}}], "electron_capture": {"reaction": "Al_Ti(+1) + e⁻ → Al_Ti(0)", "centre": "attractive", "energy_released_eV": {"HSE06": 3.01, "DD-r²SCAN": 3.17, "HISS": 3.28}, "barrier_rests_on_an_extended_curve_in": "HSE06, DD-r²SCAN and HISS", "Marcus's_barrier_eV": {"HSE06": 0.71, "DD-r²SCAN": 0.91, "HISS": 0.65}, "emitted_light_eV": {"HSE06": 1.7, "DD-r²SCAN": 1.96, "HISS": 1.84}, "its_width_at_0_K_eV": {"HSE06": 0.52, "HISS": 0.59}, "doubts_on_the_cross_section": "An attractive centre often captures much faster through its hydrogen-like states.", "direct_multiphonon_cross_section_at_300_K_cm²": {"HSE06": 1.2e-22, "DD-r²SCAN": 2.4e-23, "HISS": 1.1e-22}, "its_range_among_the_hybrids_in_decades": 0.7, "in_HSE06": {"coupling_eV_per_u½Å": 0.014, "coupling_taken_at": "Al_Ti(+1)", "Sommerfeld_factor_at_300_K": 1.2, "coefficient_at_300_K_cm³_per_s": 1.4e-15, "cross_section_cm²": {"150 K": 1.4e-23, "450 K": 1.1e-21}, "its_activation_energy_near_300_K_eV": 0.12}}, "hole_capture": {"reaction": "Al_Ti(0) + h⁺ → Al_Ti(+1)", "centre": "neutral", "energy_released_eV": {"HSE06": 0.35, "DD-r²SCAN": 0.58, "HISS": 0.78}, "barrier_rests_on_an_extended_curve_in": "HSE06, DD-r²SCAN and HISS", "barrier_on_the_curves_eV": {"DD-r²SCAN": 0.06, "HISS": 0.07}, "Marcus's_barrier_eV": {"HSE06": 0.15, "DD-r²SCAN": 0.07, "HISS": 0.07}, "absorbed_light_that_frees_the_carrier_eV": {"HSE06": 1.65, "DD-r²SCAN": 1.79, "HISS": 2.21}, "direct_multiphonon_cross_section_at_300_K_cm²": {"HSE06": 5.5e-16, "DD-r²SCAN": 4.3e-15, "HISS": 4.3e-15}, "its_range_among_the_hybrids_in_decades": 0.9, "in_HSE06": {"coupling_eV_per_u½Å": 0.044, "coupling_taken_at": "Al_Ti(+1)", "Sommerfeld_factor_at_300_K": 1.0, "coefficient_at_300_K_cm³_per_s": 3.6e-09, "cross_section_cm²": {"150 K": 1.2e-16, "450 K": 1.2e-15}, "its_activation_energy_near_300_K_eV": 0.06}}, "agreement_between_methods": {"the_level_lies": {"in the gap's lower half": "HSE06, DD-r²SCAN and HISS"}, "the_lower_barrier_on_the_curves_is": {"the hole's": "HSE06, DD-r²SCAN and HISS"}, "the_electron's_capture_is": {"inverted": "HSE06, DD-r²SCAN and HISS"}, "the_hole's_capture_is": {"not inverted": "HSE06, DD-r²SCAN and HISS"}, "range_of_λ_among_the_hybrids_as_percent_of_its_mean": 20}, "atoms_in_HSE06": {"orbital_that_takes_the_carrier": "By Löwdin's projections at x = 0.5 and one k-point, which can make like atoms differ, it has 44% on O5 (mostly p), 26% on O1 (mostly p) and 5% on O7 (mostly p), and 4% on the half of the atoms that is furthest from the defect.", "bonds_and_near_distances_that_change_most_Å_from_+1_to_0": ["O1–O5 2.44 → 2.73", "O5–Ti1 2.168 → 1.888", "Ti1–O9 1.823 → 2.023", "O7–Sr10 2.888 → 2.687", "Sr8–O6 2.874 → 2.716", "O7–Sr9 2.940 → 2.791", "Sr7–O7 2.676 → 2.824"], "columns": "atom | place at x = 0, in Å from the defect's middle | move to x = 1, in Å | moments at x = 0 and 1, in μB | Bader charges likewise", "nearest_atoms": ["Al1 | 0.00 0.00 0.00 | -0.03 0.01 0.10 | 0.01 0.01 | 2.59 2.59", "O1 | -1.44 -1.15 0.20 | -0.01 -0.07 -0.10 | 0.42 0.43 | -1.28 -1.24", "O2 | 1.25 1.39 0.08 | -0.01 0.03 -0.04 | 0.05 0.01 | -1.44 -1.45", "O3 | 1.31 -1.36 0.02 | -0.02 0.02 0.07 | 0.00 0.01 | -1.45 -1.46", "O4 | -0.06 -0.02 -1.89 | 0.02 -0.01 0.00 | 0.01 0.00 | -1.44 -1.41", "O5 | -0.10 -0.04 1.92 | 0.08 0.09 0.13 | 0.61 0.00 | -1.08 -1.44", "O6 | -1.42 1.32 0.03 | -0.07 -0.13 0.03 | 0.65 0.43 | -1.04 -1.24", "Sr1 | 2.64 0.00 -1.87 | -0.02 -0.01 0.01 | 0.00 0.00 | 1.64 1.64", "Sr2 | -0.13 -2.76 -1.85 | 0.00 0.02 -0.01 | 0.00 0.00 | 1.64 1.64", "Sr3 | 2.66 -0.02 2.07 | -0.04 0.01 0.00 | 0.01 0.00 | 1.64 1.64", "Sr4 | -0.12 2.79 -1.91 | -0.01 -0.04 0.05 | 0.01 0.00 | 1.64 1.64", "Sr5 | -0.14 -2.76 2.07 | 0.00 0.02 0.00 | 0.00 0.00 | 1.64 1.64", "Sr6 | -2.91 0.00 -1.86 | 0.01 0.00 0.01 | 0.00 0.00 | 1.64 1.64", "Sr7 | -0.16 2.78 2.08 | 0.01 -0.04 -0.01 | 0.01 0.00 | 1.64 1.64", "Sr8 | -2.93 0.01 2.08 | 0.04 0.00 -0.03 | 0.00 0.00 | 1.64 1.64", "Ti1 | -0.17 -0.01 4.08 | 0.01 0.01 -0.15 | 0.00 0.00 | 2.39 2.40", "O7 | 1.27 1.36 3.85 | 0.07 0.01 0.20 | 0.05 0.00 | -1.33 -1.34", "O8 | -1.45 -1.37 3.94 | -0.03 0.03 0.00 | 0.02 0.00 | -1.33 -1.34", "O9 | -0.07 0.01 5.91 | -0.02 -0.06 0.05 | 0.00 0.00 | -1.32 -1.36", "Sr9 | -0.16 2.77 6.00 | 0.00 -0.03 -0.02 | 0.00 0.00 | 1.64 1.64", "Sr10 | 2.63 -0.01 5.99 | -0.03 0.00 -0.02 | 0.00 0.00 | 1.64 1.64"]}, "curves_in_HSE06": {"columns": "x | Q in u½Å | the cell's energy in eV above its own minimum, of Al_Ti(+1) | of Al_Ti(0). Brackets mark a point that the curve leaves out, as one charge's electrons are changing their state there or before it, and a dash one that wasn't obtained.", "points": ["-1.43 | -4.44 | 2.639 | –", "-1.11 | -3.43 | 1.435 | –", "-0.77 | -2.38 | 0.632 | –", "-0.43 | -1.33 | 0.179 | (1.437)", "0.00 | 0.00 | 0.000 | 0.994", "0.25 | 0.78 | 0.050 | 0.574", "0.50 | 1.55 | 0.178 | 0.264", "0.75 | 2.33 | (0.332) | 0.069", "1.00 | 3.10 | (0.378) | 0.000", "1.36 | 4.22 | (0.549) | 0.166", "1.67 | 5.19 | (1.012) | 0.636", "1.97 | 6.10 | (1.810) | 1.439", "2.25 | 6.98 | (3.011) | 2.643"]}, "host_crystal": {"primitive_cell_Å": ["-5.5178 0.0000 0.0000", "0.0000 -5.5178 0.0000", "2.7589 2.7589 3.9129"], "supercell_matrix": [[-2, 1, 0], [-1, -1, 1], [2, 1, 3]], "nearest_image_Å": 12.3, "means_over_directions_in_r²SCAN": {"optical_permittivity": 5.65, "static_permittivity": 335.0, "mean_longitudinal_optical_phonon_meV": 91}, "masses_of_one_band_and_valley_in_HSE06": {"electron": {"density_of_states": 1.0, "harmonic_mean": 0.59}, "hole": {"density_of_states": 3.2, "harmonic_mean": 1.2}}}, "notes_on_the_results": {"notes_with_values_in_HSE06_unless_they_name_another_method": ["Al_Ti(0) is never the lowest charge (a negative U), by at least 0.02 eV: +1 and -1 are equal at 0.33 eV from the valence band's edge.", "In DD-r²SCAN the carrier changes its orbital on the defect between the minima. The curves keep to one orbital, so barriers beyond that change are less sure.", "In r²SCAN a carrier spread over the cell on relaxing, so there are no values.", "With no defect, this host traps two holes in HSE06 as an O–O bond, and this level is little deeper than that, if at all. ", "In the search for starts, HSE06's perfect cell of this host gained energy by distorting, and a defect's two charges may take unequal parts of that gain."]}, "run_times": ["HSE06 relaxation and search for lower electronic states in our DFT code, 3 runs (130 atoms): 35 to 49 s each on one H100.", "HSE06 in our DFT code: both charges' relaxations, the points of both curves, and the searches for lower electronic states (130 atoms): 237 s on one H100.", "HSE06 relaxation of the perfect supercell, and band edges in the primitive cell, in our DFT code (130 atoms): 22 s on one H100.", "HSE06 electron–phonon couplings with the band edges in our DFT code (130 atoms): 108 s on one H100.", "DD-r²SCAN in our DFT code: both charges' relaxations, the points of both curves, and the searches for lower electronic states (130 atoms): 319 s on one H100.", "DD-r²SCAN relaxation of the perfect supercell, and band edges in the primitive cell, in our DFT code (130 atoms): 32 s on one H100.", "HISS in our DFT code: both charges' relaxations, the points of both curves, and the searches for lower electronic states (130 atoms): 345 s on one H100.", "HISS relaxation of the perfect supercell, and band edges in the primitive cell, in our DFT code (130 atoms): 38 s on one H100.", "r²SCAN in our DFT code: both charges' relaxations, the points of both curves, and the searches for lower electronic states (130 atoms): 1,141 s on 32 vCPUs (AMD EPYC 9755).", "r²SCAN relaxation of the perfect supercell, and band edges in the primitive cell, in our DFT code (130 atoms): 18 s on 32 vCPUs (Intel Xeon)."]}